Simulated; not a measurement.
{"material": "amorphous SiO₂/largely crystalline HfO₂ with an oxide layer of Al, at 10.9×10¹⁴ cations/cm²", "family": "thinner and thicker dipole layers between amorphous silica and largely crystalline hafnia", "design": {"dopant": "Al", "codopant": null, "share": 50, "cations": 12}, "added_cations_1e14_per_cm2": {"Al": 10.88}, "method": "Learned potentials made this structure. NEP89 quenched the two films, and PET-MAD relaxed them, and then, with every mass set to 25 u, melted the middle of the stack at 5000 K, held it at 3200 K for 4.5 ps, cooled it to 1400 K in 9 ps and then to 100 K, and relaxed it. r²SCAN at 500 eV (PAW, Γ point, dipole correction) then relaxed it for up to 12 steps, towards 0.12 eV/Å. Atoms tagged 0 stayed where the potentials put them, and those tagged 2 moved as one body. The undoped stacks' and crystalline oxides' values were calculated beforehand in the DFT code, with the same PAW files. A threshold shift is the vacuum step of a blank, which is the same stack with a layer of HfO₂, less this stack's. The blank's layer has as many cations as this one. What HSE06 adds to the blank is taken from a blank with eight. No cell was tested for whether bonds still join the silica to the hafnia.", "check_against_measurements": "At this dose the method failed its check. With La, Al and Y, mean shifts from the blank were 0.37 V off, where predicting no shift gives 0.29, though the three came out in the measured order. From the stack with no layer, which wasn't the check's zero, they were 0.20 V off. The measured values were interpolated or scaled from other doses, and the other elements and quantities are unchecked at this one. Measured with Al alone, in other stacks: +40 mV for each 10¹⁴/cm² (Suarez-Segovia et al., IEEE Electron Device Letters), and +0.12 V for 0.56 nm of its oxide (Zheng et al., IEEE Transactions on Electron Devices, 2022).", "limits": "There is no silicon channel, gate metal or fixed charge, and the layer was put at the interface by hand. The potentials have no explicit long-range electrostatics. PET-MAD's energies favour large dipoles more than r²SCAN's do, so it probably exaggerates differences between layers. The slab's free faces can set its gap. The melt's height is fixed by an assumed volume for each oxide, which the added thickness mostly repeats.", "note": "This is one small glass. Its step scatters from glass to glass by 0.6 to 1.2 V, depending on the layer, so only the mean of many is a prediction. A state's shares are as the DFT code divides it among the atoms, and another division would give other shares.", "zero_of_the_shifts": "The blank only adds HfO₂ to HfO₂, which should shift nothing, yet its vacuum step lies 0.41 ± 0.05 V from that of the stack with no layer, for an unknown cause. So the zero of these shifts is unsure by about that much, and those from the blank were mostly more negative than the measured ones.", "threshold_shift_of_all_cells_V": {"mean": 0.295, "standard_error": 0.088, "cells": 125, "mean_from_the_stack_with_no_layer": 0.718}, "r2SCAN": {"vacuum_step_hafnia_less_silica_eV": -1.512, "slab_gap_eV": 3.89, "highest_filled_state_shares": {"O": 0.94, "Si": 0.0, "Hf": 0.02, "Al": 0.04}, "lowest_empty_state_shares": {"O": 0.4, "Si": 0.0, "Hf": 0.59, "Al": 0.0}, "threshold_shift_V": -0.144, "largest_force_left_eV_per_angstrom": 0.059, "dopants": {"Al": {"effective_coordination_number": 3.94, "oxygen_bond_angstrom": 1.781, "share_of_its_oxygens_on_Si": 0.31, "share_of_its_oxygens_on_Hf": 0.47}}, "Si_O_Si_bridges": 44, "oxygens_on_one_Si": 8, "O_O_bonds": 0}, "structure_from_the_learned_potentials": {"cell_angstrom": [10.5, 10.5, 30.0], "elements": "O O O O O O O O Si O Si O O O Si O Si O O Si O Si O O Si Si Si O O O Si O O O Si O Si O O O Si O O O O O O O O Si Si Si Si O Si O O O O Si O O Si O Si O Si O O O Si Si Hf O O Hf Hf O O O O Hf O O O O O Hf O Hf O O O O Hf O O Hf O Hf O Hf O O O O O O Hf O O O O Hf Hf Hf O Hf O O Hf O O O Hf O Hf O O O Hf Hf O O Hf O Hf O O O Hf O Hf O O Al O Al O O O O Al Al O Al Al Al Al O O O O Al Al Al O O O O Al O O O", "tags": "001010101101101100101000000111100101010101101000101000101111001110101011212122221212212111121121211212122211222212112122112122122122112111121211111111111111111111111111111111", "positions_angstrom": [[5.346, 7.885, 5.781], [6.791, 5.822, 6.182], [7.186, 10.001, 10.61], [0.037, 2.566, 6.997], [8.38, 7.185, 10.897], [3.437, 4.273, 8.416], [9.347, 5.761, 12.814], [1.665, 0.792, 6.029], [3.962, 9.224, 11.614], [7.574, 2.044, 10.712], [1.586, 2.216, 6.791], [7.131, 4.999, 10.029], [1.118, 9.756, 10.507], [2.336, 8.826, 7.528], [7.923, 0.69, 9.83], [1.853, 3.59, 10.291], [7.77, 0.373, 6.63], [4.191, 5.452, 6.158], [9.936, 4.643, 14.926], [1.474, 7.513, 8.004], [5.583, 1.948, 12.378], [8.383, 5.905, 6.451], [7.542, 0.557, 8.226], [5.347, 9.317, 7.978], [9.937, 8.491, 6.241], [5.214, 8.133, 9.092], [2.143, 9.734, 6.166], [1.027, 4.395, 12.74], [6.593, 6.127, 12.432], [4.089, 8.817, 10.025], [0.118, 0.385, 11.138], [5.153, 6.782, 8.177], [8.458, 3.424, 8.317], [3.048, 2.731, 12.467], [2.932, 2.97, 9.231], [3.61, 0.295, 11.73], [5.375, 6.476, 6.58], [5.242, 8.9, 12.484], [8.534, 5.994, 8.076], [2.669, 8.324, 12.021], [9.028, 3.075, 6.819], [7.579, 3.594, 12.947], [9.756, 5.101, 10.227], [8.937, 9.77, 6.331], [0.375, 7.317, 11.579], [9.098, 7.178, 5.705], [3.725, 9.862, 5.726], [1.899, 6.135, 7.224], [9.546, 0.598, 9.943], [8.52, 4.809, 9.187], [6.958, 6.337, 10.906], [2.922, 4.879, 6.985], [5.168, 9.394, 6.349], [10.449, 7.977, 7.696], [8.853, 10.222, 13.552], [0.84, 8.941, 5.462], [6.164, 7.594, 10.295], [0.695, 1.811, 11.647], [10.054, 10.176, 12.465], [1.602, 3.143, 11.846], [6.382, 10.398, 5.916], [2.355, 1.893, 8.178], [1.515, 8.234, 10.9], [4.124, 2.294, 10.106], [7.198, 2.18, 12.318], [8.192, 1.866, 6.122], [4.145, 1.816, 11.681], [2.261, 3.598, 6.194], [1.791, 7.346, 9.562], [8.988, 4.465, 5.967], [0.223, 5.392, 13.762], [9.68, 6.339, 11.293], [3.887, 2.371, 24.112], [4.051, 9.65, 18.366], [2.598, 4.124, 24.482], [5.522, 7.591, 18.986], [1.222, 4.123, 23.013], [0.1, 9.373, 22.716], [7.88, 5.866, 22.522], [7.874, 9.368, 22.521], [3.936, 4.229, 20.356], [3.884, 9.371, 24.113], [1.088, 5.829, 19.11], [5.353, 5.872, 22.715], [5.038, 7.621, 24.534], [7.417, 5.718, 15.157], [2.626, 9.371, 22.53], [5.045, 4.157, 18.561], [3.979, 7.716, 20.474], [0.075, 4.082, 19.019], [1.491, 2.329, 19.007], [7.844, 7.62, 24.474], [6.626, 0.792, 20.855], [1.48, 4.078, 20.871], [1.221, 7.624, 23.014], [6.813, 7.59, 20.88], [2.593, 0.621, 24.484], [2.822, 9.36, 20.411], [8.967, 5.162, 18.118], [3.89, 5.871, 24.11], [6.308, 5.744, 19.248], [6.473, 4.122, 23.008], [3.994, 0.576, 20.63], [10.284, 7.624, 24.538], [5.04, 4.122, 24.535], [2.596, 7.624, 24.486], [9.158, 0.574, 20.688], [9.246, 4.125, 20.56], [9.132, 9.371, 24.105], [2.63, 5.875, 22.529], [0.102, 2.373, 22.716], [5.348, 9.373, 22.718], [3.915, 6.128, 18.544], [9.134, 2.372, 24.106], [5.424, 0.626, 19.197], [0.092, 0.623, 19.26], [5.036, 0.622, 24.537], [2.9, 2.44, 20.478], [7.843, 0.624, 24.47], [10.283, 0.622, 24.534], [0.255, 7.686, 18.663], [6.557, 9.397, 19.157], [7.846, 4.124, 24.483], [4.2, 6.202, 15.622], [6.466, 0.623, 23.005], [7.876, 2.38, 22.522], [8.122, 9.216, 20.392], [0.105, 5.874, 22.721], [10.287, 4.12, 24.536], [9.439, 9.44, 18.802], [1.219, 0.623, 23.012], [9.134, 5.87, 24.108], [9.297, 2.252, 18.796], [1.758, 9.396, 15.754], [6.468, 7.623, 23.004], [1.441, 7.748, 20.765], [2.716, 5.943, 20.378], [9.602, 10.103, 15.01], [9.205, 7.342, 20.015], [2.628, 2.369, 22.531], [7.93, 5.728, 20.377], [5.35, 2.373, 22.717], [7.979, 2.403, 20.473], [6.736, 3.975, 20.92], [8.518, 3.068, 16.308], [0.836, 0.494, 15.61], [9.987, 8.132, 16.765], [2.652, 9.914, 17.265], [7.969, 1.065, 13.241], [2.468, 1.076, 16.673], [1.77, 7.018, 17.024], [6.14, 7.487, 17.144], [6.857, 8.951, 11.93], [0.927, 7.797, 15.691], [0.878, 6.738, 14.31], [3.128, 5.893, 16.918], [7.669, 5.214, 13.485], [9.157, 9.791, 16.814], [8.042, 1.879, 17.493], [4.134, 2.229, 18.722], [7.915, 8.945, 13.288], [0.548, 1.949, 14.762], [10.442, 0.545, 17.166], [2.314, 2.674, 17.381], [10.234, 3.123, 15.687], [8.003, 4.761, 16.642], [3.341, 4.111, 17.264], [1.445, 0.553, 20.854], [7.719, 0.267, 17.062], [6.709, 2.328, 18.663], [5.857, 6.188, 16.026], [6.23, 4.616, 16.972], [0.753, 3.561, 17.062], [1.54, 9.433, 18.685]]}, "structure_after_r2SCAN": {"cell_angstrom": [10.5, 10.5, 30.0], "elements": "O O O O O O O O Si O Si O O O Si O Si O O Si O Si O O Si Si Si O O O Si O O O Si O Si O O O Si O O O O O O O O Si Si Si Si O Si O O O O Si O O Si O Si O Si O O O Si Si Hf O O Hf Hf O O O O Hf O O O O O Hf O Hf O O O O Hf O O Hf O Hf O Hf O O O O O O Hf O O O O Hf Hf Hf O Hf O O Hf O O O Hf O Hf O O O Hf Hf O O Hf O Hf O O O Hf O Hf O O Al O Al O O O O Al Al O Al Al Al Al O O O O Al Al Al O O O O Al O O O", "tags": "001010101101101100101000000111100101010101101000101000101111001110101011212122221212212111121121211212122211222212112122112122122122112111121211111111111111111111111111111111", "positions_angstrom": [[5.346, 7.885, 5.781], [6.791, 5.822, 6.182], [7.054, 9.724, 10.418], [0.037, 2.566, 6.997], [8.227, 6.978, 10.96], [3.437, 4.273, 8.416], [9.165, 5.492, 12.85], [1.665, 0.792, 6.029], [3.849, 9.139, 11.573], [7.473, 1.756, 10.764], [1.586, 2.216, 6.791], [7.069, 4.877, 9.941], [1.035, 9.541, 10.493], [2.336, 8.826, 7.528], [7.847, 0.482, 9.813], [1.794, 3.49, 10.275], [7.77, 0.373, 6.63], [4.191, 5.452, 6.158], [9.672, 4.088, 14.855], [1.474, 7.513, 8.004], [5.46, 1.715, 12.406], [8.383, 5.905, 6.451], [7.542, 0.557, 8.226], [5.347, 9.317, 7.978], [9.937, 8.491, 6.241], [5.214, 8.133, 9.092], [2.143, 9.734, 6.166], [0.786, 4.023, 12.685], [6.419, 5.738, 12.408], [4.04, 8.77, 9.985], [0.031, 0.151, 11.113], [5.153, 6.782, 8.177], [8.458, 3.424, 8.317], [2.941, 2.577, 12.451], [2.932, 2.97, 9.231], [3.433, 0.194, 11.639], [5.375, 6.476, 6.58], [5.138, 8.892, 12.454], [8.534, 5.994, 8.076], [2.616, 8.159, 11.993], [9.028, 3.075, 6.819], [7.548, 3.222, 12.98], [9.715, 5.02, 10.268], [8.937, 9.77, 6.331], [0.269, 7.16, 11.642], [9.098, 7.178, 5.705], [3.725, 9.862, 5.726], [1.899, 6.135, 7.224], [9.453, 0.344, 9.936], [8.52, 4.809, 9.187], [6.812, 6.111, 10.924], [2.922, 4.879, 6.985], [5.168, 9.394, 6.349], [10.449, 7.977, 7.696], [8.706, 9.82, 13.463], [0.84, 8.941, 5.462], [6.002, 7.415, 10.392], [0.641, 1.573, 11.543], [9.952, 9.958, 12.44], [1.508, 2.909, 11.77], [6.382, 10.398, 5.916], [2.355, 1.893, 8.178], [1.423, 8.037, 10.921], [4.104, 2.272, 10.124], [7.083, 1.842, 12.353], [8.192, 1.866, 6.122], [4.046, 1.683, 11.656], [2.261, 3.598, 6.194], [1.726, 7.213, 9.56], [8.988, 4.465, 5.967], [-0.019, 4.904, 13.759], [9.554, 6.194, 11.391], [3.475, 1.598, 24.007], [3.715, 8.906, 18.286], [2.186, 3.351, 24.377], [5.143, 6.859, 18.927], [0.809, 3.35, 22.907], [-0.313, 8.6, 22.611], [7.467, 5.093, 22.416], [7.461, 8.595, 22.416], [3.526, 3.494, 20.277], [3.472, 8.598, 24.008], [0.702, 5.071, 19.043], [4.94, 5.099, 22.609], [4.626, 6.848, 24.428], [7.099, 5.123, 15.171], [2.213, 8.598, 22.424], [4.696, 3.411, 18.512], [3.58, 6.96, 20.407], [-0.298, 3.322, 18.981], [1.138, 1.58, 18.901], [7.431, 6.847, 24.369], [6.221, 0.049, 20.767], [1.069, 3.29, 20.769], [0.808, 6.851, 22.909], [6.428, 6.835, 20.778], [2.18, -0.152, 24.379], [2.449, 8.618, 20.328], [8.543, 4.43, 18.118], [3.477, 5.098, 24.005], [5.917, 5.001, 19.179], [6.06, 3.35, 22.902], [3.616, -0.194, 20.551], [9.872, 6.851, 24.432], [4.628, 3.349, 24.43], [2.183, 6.851, 24.38], [8.762, -0.177, 20.589], [8.848, 3.349, 20.506], [8.72, 8.598, 24.0], [2.217, 5.102, 22.424], [-0.31, 1.601, 22.611], [4.936, 8.6, 22.612], [3.55, 5.388, 18.476], [8.722, 1.599, 24.001], [5.065, -0.125, 19.114], [-0.276, -0.121, 19.175], [4.623, -0.15, 24.432], [2.532, 1.674, 20.385], [7.43, -0.149, 24.365], [9.87, -0.151, 24.429], [-0.088, 6.953, 18.614], [6.221, 8.658, 19.059], [7.433, 3.352, 24.378], [3.824, 5.452, 15.542], [6.053, -0.15, 22.9], [7.464, 1.607, 22.417], [7.763, 8.446, 20.297], [-0.308, 5.101, 22.616], [9.874, 3.348, 24.431], [9.114, 8.682, 18.737], [0.807, -0.15, 22.907], [8.722, 5.097, 24.003], [8.942, 1.51, 18.699], [1.484, 8.741, 15.698], [6.056, 6.85, 22.899], [1.029, 7.019, 20.633], [2.338, 5.189, 20.278], [9.409, 9.506, 14.909], [8.823, 6.587, 19.942], [2.215, 1.596, 22.425], [7.56, 4.966, 20.261], [4.937, 1.6, 22.611], [7.594, 1.637, 20.365], [6.314, 3.189, 20.787], [8.195, 2.413, 16.215], [0.566, -0.141, 15.551], [9.68, 7.449, 16.665], [2.329, 9.24, 17.209], [7.771, 0.652, 13.245], [2.156, 0.402, 16.608], [1.444, 6.328, 17.028], [5.741, 6.748, 17.097], [6.696, 8.716, 11.774], [0.673, 7.17, 15.696], [0.738, 6.174, 14.308], [2.772, 5.16, 16.854], [7.485, 4.842, 13.477], [8.886, 9.095, 16.674], [7.717, 1.158, 17.359], [3.811, 1.497, 18.699], [7.805, 8.559, 13.076], [0.269, 1.341, 14.735], [10.153, -0.176, 17.102], [1.912, 1.992, 17.279], [9.898, 2.528, 15.58], [7.618, 4.072, 16.613], [2.978, 3.381, 17.212], [1.06, -0.193, 20.764], [7.45, -0.454, 16.896], [6.374, 1.54, 18.531], [5.472, 5.47, 15.966], [5.85, 3.891, 16.891], [0.366, 2.899, 17.008], [1.208, 8.726, 18.602]]}, "run_times": ["melt and quench of 2 cells with the learned potential PET-MAD, 64 runs (174 atoms): 3,056 to 6,190 s each on 4 vCPUs (AMD EPYC).", "r²SCAN relaxation, 128 runs (174 atoms): 103 to 1,002 s each on 16 vCPUs (AMD EPYC, Intel Xeon).", "HSE06 single point, 4 runs (174 atoms): 357 to 930 s each on 16 vCPUs (AMD EPYC, Intel Xeon)."]}